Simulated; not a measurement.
{"material": "amorphous HfO₂", "defect": "interstitial Li", "method": "These results are calculated by density functional theory, in the hybrid HSE06 unless a key names another functional. The film is modelled by 6 periodic cells, with no surface, which were chosen from 12 for a low energy and a wide gap. First the learned potential PET-MAD-S 1.6 quenched them from the melt at about 70 K/ps, with springs to keep hot anions from pairing. r²SCAN then aged each by keeping whichever of over 100 local disturbances lowered it, and r²SCAN+rVV10 relaxed it to zero stress. Plain r²SCAN then relaxed its atoms once more. Each site is a random hollow of a cell. The film only relaxes about the defect, and isn't melted or annealed with it, so an impurity that was there during growth may be bonded otherwise. The search can move the defect by a bond or more, and to another place at each charge. Our plane-wave PAW DFT code relaxed each charge at fixed volume and spin, first in r²SCAN (500 eV) from distorted starts and from the neighbouring charges' structures, and then in HSE06 (450 eV) from the best of those, at Γ. Spin–orbit coupling and zero-point motion are left out. Charged cells have Kumagai and Oba's correction, and vertical levels that of Gake et al., both in our own code, with the film's dielectric constants from perturbation theory in r²SCAN, at Γ in one to three of its cells.", "known_error": "In our tests, mostly on vacancies, H and main-group guests in oxides and nitrides, a site's thermodynamic level in HSE06 moved by 0.05 eV in VASP at the same structures (root mean square), by 0.2 in a cell four times as large, and by 0.2 with 60% more starts, which moved a mean of six sites by 0.1. Most hardly moved, and a few by 1 eV or more. Those starts moved HSE06's vertical levels by 0.4 eV, and formation energies in both HSE06 and r²SCAN by 0.2, apart from two sites in Si₃N₄. Where we compared them, HSE06's gaps of such cells lay from about 1.5 eV under measured ones (SiO₂ and AlN) to about 1 over (Nb₂O₅), so whether a level near an edge is in a real film's gap isn't settled.", "check_against_measurements": "In HSE06, eleven vertical levels in amorphous oxides were 0.9 eV from measured absorption, photoemission and detrapping energies (root mean square), which misses our bar of 0.6, though an absorption also has the attraction that these leave out. The error in a change was 1.2 eV, against 2.1 for predicting none. HSE06's thermodynamic levels in two silicate glasses failed against redox potentials in melts: under 80% of pairs were in order, and changes were worse than predicting none. A melt compensates each charge and these cells don't, and the errors follow the defect's charge, by about 1 eV for each unit.", "definitions": "A level is the Fermi level at which two relaxed charges are equal in energy, whatever barrier lies between them. A vertical level keeps the atoms of its first charge, and has no attraction between electron and hole. Each method's edges are its own highest filled and lowest empty levels of the same cell with nothing added. They can be tail states, and they and the film's own traps can lie on the miscoordinated atoms that a fast quench leaves. U is the level at which a charge gains an electron less that at which it loses one. It is given only at sites where every carrier is on or beside the defect, and the spin on the Li changes in both steps with no bond between anions made or broken, so its mean needn't be the difference of the mean levels. A carrier counts as spread if under about half of it lies in a sphere of 15 atoms' volume. So small a cell can't hold a shallow, hydrogen-like state. A state with no unpaired electron is spin-restricted. Each method has its own state of each charge, which is the lowest that it found, except that one with a spread carrier has to be 0.7 eV lower to count, and one with a carrier trapped elsewhere 0.5 eV. Charges that weren't tried can be lower, as the film itself can trap further carriers. A bond is any contact within 0.45 Å of the covalent radii's sum that no third atom bridges at over 80°. Formation energies have the Fermi level at the method's own valence edge, and exchange atoms with bcc Li. They leave out what the glass itself gained, where undoing the defect shows a gain. If the Li held all the change, its formal valence would be the charge. An atom's spin or share is that in its Voronoi cell.", "charges_tried": ["+1", "0"], "site": "2 of 6", "caution": "Some of these results are doubtful; see the notes after them.", "place_angstrom": [5.48, 10.66, 0.51], "the_host_cells_atoms_by_number_of_bonds_in_r2scan": {"Hf": {"6": 9, "7": 20, "8": 6, "9": 1}, "O": {"2": 1, "3": 37, "4": 32, "5": 2}}, "structure_before_relaxing_made_from_the_r2scan_host": {"lattice_angstrom": [[10.716, 0.198, -0.135], [0.195, 10.856, 0.181], [-0.131, 0.181, 10.721]], "positions_angstrom": {"Hf1": [1.67, 3.96, 5.41], "Hf2": [6.84, 9.04, 3.73], "Hf3": [1.4, 0.49, 5.13], "Hf4": [10.37, 1.7, 2.47], "Hf5": [6.75, 5.89, 2.44], "Hf6": [5.94, 1.47, 8.75], "Hf7": [9.3, 11.17, 10.78], "Hf8": [10.06, 5.91, 7.61], "Hf9": [9.34, 3.9, 4.69], "Hf10": [2.89, 4.46, 9.14], "Hf11": [5.9, 4.32, 7.35], "Hf12": [5.94, 4.17, 10.67], "Hf13": [2.96, 1.64, 7.52], "Hf14": [10.06, 9.2, 4.92], "Hf15": [5.26, 6.97, 9.06], "Hf16": [3.14, 9.58, 9.57], "Hf17": [7.66, 6.71, 5.67], "Hf18": [6.6, 9.41, 0.5], "Hf19": [2.44, 4.19, 1.81], "Hf20": [4.82, 9.37, 6.46], "Hf21": [9.97, 4.2, 0.06], "Hf22": [1.61, 8.99, 2.24], "Hf23": [10.19, 6.52, 2.88], "Hf24": [7.77, 9.19, 8.01], "Hf25": [6.88, 1.93, 2.2], "Hf26": [0.23, 10.12, 8.13], "Hf27": [4.4, 6.13, 4.87], "Hf28": [4.11, 7.13, 1.28], "Hf29": [2.0, 7.46, 6.84], "Hf30": [1.72, 1.21, 0.14], "Hf31": [8.98, 7.84, 10.76], "Hf32": [9.47, 2.66, 7.6], "Hf33": [4.57, 2.64, 4.63], "Hf34": [1.31, 6.86, 10.36], "Hf35": [4.22, 10.75, 2.73], "Hf36": [7.54, 0.67, 5.51], "O37": [5.91, 6.32, 6.53], "O38": [1.08, 9.46, 6.24], "O39": [8.3, 10.36, 4.19], "O40": [10.89, 7.74, 1.1], "O41": [1.42, 5.94, 8.25], "O42": [3.9, 3.96, 0.49], "O43": [8.36, 4.91, 6.44], "O44": [4.77, 8.72, 10.52], "O45": [1.63, 2.27, 1.87], "O46": [2.92, 12.92, 5.52], "O47": [9.86, 4.17, 8.78], "O48": [5.77, 6.01, 0.48], "O49": [3.08, 4.05, 3.8], "O50": [10.38, 2.18, 0.23], "O51": [2.34, 2.45, 9.4], "O52": [8.77, 2.79, 3.06], "O53": [10.02, 6.48, 9.68], "O54": [5.26, 10.09, 4.49], "O55": [4.22, 5.5, 7.98], "O56": [8.57, 6.46, 1.55], "O57": [6.48, 1.84, 4.32], "O58": [3.57, 8.38, 7.98], "O59": [6.67, 10.97, 7.29], "O60": [7.33, 10.84, 9.79], "O61": [0.13, 5.08, 4.43], "O62": [7.0, 8.8, 5.87], "O63": [0.42, 2.4, 4.34], "O64": [8.83, 2.14, 5.75], "O65": [1.35, 4.74, 10.56], "O66": [10.68, 10.97, 4.02], "O67": [6.36, 8.0, 1.96], "O68": [7.37, 2.75, 7.96], "O69": [8.59, 9.35, 1.06], "O70": [3.64, 8.67, 2.54], "O71": [2.53, 3.62, 7.25], "O72": [4.54, 1.8, 2.78], "O73": [8.55, 0.98, 1.52], "O74": [10.65, 4.05, 6.44], "O75": [2.51, 5.83, 5.66], "O76": [3.22, 0.0, 0.67], "O77": [6.55, 5.36, 8.98], "O78": [4.63, 5.95, 2.85], "O79": [8.79, 7.82, 4.11], "O80": [1.26, 8.44, 8.75], "O81": [4.18, 0.38, 8.78], "O82": [0.54, 10.55, 1.32], "O83": [3.32, 10.74, 6.54], "O84": [2.19, -0.24, 3.37], "O85": [8.21, 5.38, 3.88], "O86": [5.37, 4.34, 5.25], "O87": [2.31, 6.24, 1.68], "O88": [6.34, 3.89, 2.11], "O89": [6.27, 7.04, 4.18], "O90": [4.9, 2.24, 6.76], "O91": [5.87, 8.63, 8.04], "O92": [10.81, 4.87, 1.8], "O93": [6.27, 1.91, 0.17], "O94": [0.72, 1.14, 7.0], "O95": [8.09, 4.01, 0.23], "O96": [6.27, 10.57, 2.16], "O97": [10.72, 7.36, 6.23], "O98": [2.37, 8.43, 0.4], "O99": [3.75, 7.97, 5.53], "O100": [9.25, 10.14, 6.7], "O101": [8.51, 7.34, 7.49], "O102": [0.61, 8.02, 3.7], "O103": [9.55, 9.42, 9.36], "O104": [4.92, 3.32, 8.99], "O105": [7.22, 8.08, 9.89], "O106": [3.35, 6.57, 10.04], "O107": [1.63, 10.9, 9.43], "O108": [9.58, 1.03, 8.72], "Li109": [5.48, 10.66, 0.51]}}, "gap_in_hse06_ev": 5.43, "gap_in_r2scan_ev": 4.33, "levels": [{"charges": "+1/0", "above_valence_edge_in_hse06_ev": 4.2, "below_conduction_edge_in_hse06_ev": 1.24, "above_valence_edge_in_r2scan_ev": 3.43, "notes_on_hse06": ["Here a carrier lies mainly on the film's atoms beyond the defect's first neighbours at charge 0, in a trap that the film has anyway or that the defect made."]}], "gained_by_the_glass_itself_in_hse06_ev": 0.6, "gained_by_the_glass_itself_in_r2scan_ev": 0.4, "states_in_hse06": [{"charge": "+1", "unpaired_electrons": 0, "lowest_of_the_charges_tried_at_fermi_levels": "below 4.20 eV", "correction_included_in_hse06_ev": 0.17, "bonds_of_the_added_Li": "O at 1.84, O at 1.88, O at 1.94, O at 2.30 Å", "unpaired_electrons_tried_in_either_method": [0], "starts": {"HSE06": 1, "r²SCAN": 8}, "largest_force_ev_per_angstrom": 0.02, "relaxed_positions_of_atoms_that_moved_over_0.15_angstrom": {"Hf1": [2.03, 4.19, 5.4], "Hf2": [7.12, 9.05, 3.68], "Hf3": [1.62, 0.41, 5.15], "Hf4": [10.04, 1.13, 2.69], "Hf7": [9.3, 11.15, 10.55], "Hf8": [10.17, 6.06, 7.56], "Hf9": [9.57, 3.72, 4.8], "Hf10": [2.61, 4.42, 9.31], "Hf11": [5.18, 4.35, 7.41], "Hf12": [6.3, 4.31, 10.37], "Hf14": [10.44, 8.94, 5.01], "Hf15": [5.12, 7.21, 9.12], "Hf16": [3.07, 9.78, 9.76], "Hf19": [1.67, 4.14, 1.96], "Hf20": [5.05, 9.54, 6.38], "Hf21": [9.94, 4.14, -0.21], "Hf22": [1.3, 8.86, 2.21], "Hf23": [9.99, 6.39, 2.95], "Hf24": [7.89, 9.3, 7.9], "Hf26": [0.29, 9.97, 8.1], "Hf27": [4.58, 6.23, 4.93], "Hf29": [2.39, 7.44, 7.04], "Hf30": [1.53, 1.38, 0.21], "Hf31": [8.86, 7.68, 10.73], "Hf32": [10.32, 2.5, 7.83], "Hf33": [4.25, 2.35, 4.28], "Hf35": [4.36, 10.52, 2.66], "Hf36": [7.79, 0.94, 5.38], "O37": [6.16, 5.64, 6.13], "O38": [1.37, 9.43, 6.29], "O39": [8.65, 10.55, 4.03], "O42": [2.77, 2.99, 0.62], "O43": [9.02, 5.22, 6.13], "O44": [4.67, 8.79, 10.61], "O45": [0.57, 2.27, 1.83], "O46": [2.81, 13.07, 5.76], "O47": [9.76, 4.29, 8.51], "O49": [2.8, 3.61, 3.5], "O50": [10.24, 2.12, -0.65], "O51": [1.66, 2.53, 9.03], "O52": [8.55, 2.36, 3.52], "O53": [10.05, 6.58, 9.57], "O54": [5.47, 10.0, 4.36], "O55": [4.05, 6.2, 7.62], "O56": [8.35, 6.9, 1.82], "O57": [6.27, 1.82, 4.43], "O58": [3.66, 8.77, 8.11], "O59": [6.88, 11.1, 7.15], "O61": [0.41, 4.67, 4.08], "O62": [7.12, 8.86, 5.78], "O63": [0.17, 1.74, 4.5], "O64": [8.88, 2.36, 6.24], "O65": [1.04, 4.81, 10.57], "O66": [11.39, 10.37, 3.72], "O67": [6.03, 8.2, 2.05], "O68": [6.85, 3.26, 8.51], "O70": [3.3, 8.75, 2.7], "O71": [2.98, 3.87, 7.37], "O72": [4.76, 1.8, 2.4], "O73": [8.55, 1.25, 1.22], "O74": [11.1, 3.86, 6.35], "O75": [2.56, 6.09, 5.42], "O76": [3.1, 0.12, 0.73], "O77": [6.2, 5.62, 8.77], "O79": [8.92, 7.81, 4.27], "O81": [4.06, 0.63, 9.0], "O82": [0.35, 10.57, 1.33], "O83": [3.62, 10.94, 6.51], "O84": [3.0, 0.63, 3.71], "O85": [8.38, 5.23, 3.75], "O86": [4.41, 4.17, 5.29], "O87": [2.26, 6.09, 1.69], "O88": [6.59, 3.89, 1.86], "O89": [6.45, 7.07, 4.13], "O90": [4.94, 2.27, 7.12], "O91": [6.01, 8.6, 7.9], "O92": [10.38, 5.0, 1.58], "O93": [6.21, 2.04, 0.06], "O94": [0.94, 0.92, 7.08], "O95": [8.21, 4.96, -0.02], "O96": [6.42, 10.68, 2.07], "O97": [11.02, 7.41, 6.25], "O99": [4.01, 8.05, 5.65], "O100": [9.44, 9.98, 6.55], "O102": [0.63, 7.64, 3.65], "O104": [4.48, 3.8, 9.43], "O106": [3.29, 6.45, 10.14], "O107": [1.36, 10.87, 9.66], "O108": [9.38, 0.75, 8.35], "Li109": [4.54, 12.9, 0.77]}}, {"charge": "0", "unpaired_electrons": 1, "carriers": "some trapped elsewhere in the film", "lowest_of_the_charges_tried_at_fermi_levels": "above 4.20 eV", "bonds_of_the_added_Li": "O at 1.87, O at 1.88, O at 1.96 Å", "atoms_with_most_spin": [{"atom": "Hf18", "spin": 0.31, "from_the_added_atom_angstrom": 4.0, "bonds": "O at 2.05, O at 2.07, O at 2.10, O at 2.11, O at 2.12, O at 2.13 Å"}, {"atom": "Hf35", "spin": 0.17, "from_the_added_atom_angstrom": 3.1, "bonds": "O at 2.02, O at 2.10, O at 2.11, O at 2.13, O at 2.17, O at 2.19, O at 2.55 Å"}], "other_minima": [{"uncorrected_energy_over_this_in_hse06_ev": 0.34, "unpaired_electrons": 1}], "unpaired_electrons_tried_in_either_method": [1], "starts": {"HSE06": 2, "r²SCAN": 23}, "largest_force_ev_per_angstrom": 0.021, "relaxed_positions_of_atoms_that_moved_over_0.15_angstrom": {"Hf1": [2.09, 4.18, 5.38], "Hf2": [7.21, 9.04, 3.67], "Hf3": [1.69, 0.39, 5.14], "Hf4": [10.09, 1.11, 2.71], "Hf7": [9.26, 11.16, 10.56], "Hf8": [10.2, 6.13, 7.58], "Hf9": [9.64, 3.72, 4.8], "Hf10": [2.62, 4.38, 9.34], "Hf11": [5.19, 4.33, 7.42], "Hf12": [6.27, 4.32, 10.41], "Hf14": [10.47, 8.96, 5.0], "Hf15": [5.07, 7.23, 9.08], "Hf16": [3.31, 9.93, 9.98], "Hf19": [1.65, 4.12, 1.97], "Hf20": [5.1, 9.6, 6.31], "Hf21": [9.91, 4.2, -0.26], "Hf22": [1.34, 8.88, 2.15], "Hf23": [10.02, 6.4, 2.93], "Hf24": [7.87, 9.29, 7.93], "Hf26": [0.34, 9.96, 8.13], "Hf27": [4.6, 6.25, 4.99], "Hf28": [4.01, 7.04, 1.42], "Hf29": [2.35, 7.44, 7.05], "Hf30": [1.48, 1.37, 0.2], "Hf31": [8.84, 7.73, 10.74], "Hf32": [10.37, 2.5, 7.82], "Hf33": [4.27, 2.32, 4.22], "Hf35": [4.51, 10.43, 2.61], "Hf36": [7.85, 0.95, 5.38], "O37": [6.22, 5.62, 6.14], "O38": [1.4, 9.4, 6.29], "O39": [8.79, 10.51, 4.1], "O42": [2.77, 2.96, 0.6], "O43": [9.1, 5.24, 6.12], "O44": [4.7, 8.59, 10.63], "O45": [0.6, 2.23, 1.87], "O46": [2.88, 13.04, 5.74], "O47": [9.79, 4.31, 8.45], "O48": [5.68, 5.96, 0.63], "O49": [2.84, 3.58, 3.47], "O50": [10.24, 2.16, -0.65], "O51": [1.64, 2.51, 9.01], "O52": [8.59, 2.32, 3.57], "O54": [5.57, 10.01, 4.37], "O55": [4.07, 6.21, 7.54], "O56": [8.32, 6.94, 1.84], "O57": [6.3, 1.8, 4.43], "O58": [3.45, 8.69, 8.36], "O59": [6.93, 11.12, 7.14], "O61": [0.47, 4.65, 4.04], "O62": [7.17, 8.83, 5.81], "O63": [0.22, 1.72, 4.51], "O64": [8.91, 2.37, 6.25], "O65": [1.05, 4.8, 10.59], "O66": [11.48, 10.37, 3.7], "O67": [5.91, 8.36, 2.13], "O68": [6.88, 3.29, 8.52], "O70": [3.31, 8.7, 2.68], "O71": [3.01, 3.85, 7.38], "O72": [4.8, 1.71, 2.35], "O73": [8.6, 1.29, 1.25], "O74": [11.17, 3.81, 6.31], "O75": [2.58, 6.1, 5.4], "O76": [2.93, 0.09, 0.89], "O77": [6.15, 5.61, 8.82], "O78": [4.68, 5.92, 3.0], "O79": [8.95, 7.8, 4.26], "O80": [1.0, 8.14, 8.67], "O81": [4.09, 0.77, 9.09], "O82": [0.33, 10.56, 1.3], "O83": [3.64, 10.9, 6.61], "O84": [3.14, 0.54, 3.77], "O85": [8.43, 5.21, 3.75], "O86": [4.42, 4.17, 5.29], "O87": [2.26, 6.05, 1.73], "O88": [6.57, 3.86, 1.94], "O89": [6.48, 7.08, 4.14], "O90": [4.98, 2.26, 7.12], "O92": [10.36, 4.96, 1.58], "O93": [6.27, 2.05, 0.08], "O94": [0.98, 0.92, 7.07], "O95": [8.17, 4.94, 0.04], "O96": [6.64, 10.67, 2.22], "O97": [11.02, 7.35, 6.14], "O99": [4.02, 8.1, 5.71], "O100": [9.47, 9.95, 6.6], "O102": [0.64, 7.67, 3.61], "O104": [4.49, 3.74, 9.43], "O106": [3.29, 6.33, 10.15], "O107": [1.49, 10.79, 9.64], "O108": [9.45, 0.76, 8.38], "Li109": [4.56, 12.85, 0.73]}}], "notes_on_the_results": {"caution": ["This cell began to crystallise in the search, at one charge or more, by the strength of its Bragg reflections. So its levels and bonds needn't be an amorphous film's, and its searched states are given no formation energy."]}}